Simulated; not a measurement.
{"formula": "LiHSO4", "space_group": "P2_1/c", "property": "band gap", "method": {"name": "HSE06, without phonons or spin–orbit coupling, but for the values that name the coupling", "program": "dft"}, "structure": {"cell": {"a": 4.928, "b": 7.199, "c": 8.563, "beta": 92.77}, "sites": [["Li", "4e", 0.0128, 0.1978, 0.0047], ["H", "4e", 0.3427, 0.6166, 0.2684], ["S", "4e", 0.2901, 0.5164, 0.7887], ["O", "4e", 0.1793, 0.5083, 0.6265], ["O", "4e", 0.1936, 0.1336, 0.3825], ["O", "4e", 0.2506, 0.7001, 0.8582], ["O", "4e", 0.3955, 0.0024, 0.7165]], "relaxed_in": "r²SCAN+rVV10", "starting_structure": "a calculated one from the Materials Project"}, "values": {"band_gap_eV": 8.25, "gap_type": "direct", "valence_top_at": "Γ", "conduction_bottom_at": "Γ", "least_direct_gap_eV": 8.25, "band_gap_with_spin_orbit_eV": 8.25}, "ground_state": {"method": "r²SCAN+rVV10", "program": "dft", "energy_above_hull_meV_per_atom": 0, "band_gap_eV": 6.91, "magnetic_order": "none"}, "notes_on_the_results": {"notes": ["Spin–orbit coupling doesn't change the gap in r²SCAN on this structure, and so is taken not to change HSE06's."], "on_the_method": {"known_error": "In our tests on 19 crystals other than halides to which it gave over 6 eV, HSE06 missed the measured gap, mostly an edge of absorption, by 0.65 eV on average, and was usually too narrow."}}, "run_times": {"this_property": ["HSE06 single point with band energies (28 atoms, 24 k-points, bands at 2 k-points): 43 s on 16 vCPUs (AMD EPYC).", "r²SCAN single point (28 atoms, 36 k-points): 6 s on 4 vCPUs (AMD EPYC).", "r²SCAN single point (28 atoms, 144 k-points): 6 s on 16 vCPUs (AMD EPYC).", "r²SCAN single point with band energies, 2 runs (28 atoms, 36 k-points): 4 s (bands at 28 k-points) and 10 s (bands at 91 k-points) on 16 vCPUs (AMD EPYC).", "r²SCAN+SOC single point with band energies (28 atoms, 36 k-points, with a search for the band edges): 5.4 min on 16 vCPUs (AMD EPYC).", "Together these used 1.7 vCPU-hours.", "Of these, the runs added for a study of the band edges with spin–orbit coupling used 92 vCPU-minutes."]}}